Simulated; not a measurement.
{"formula": "NiSnO3", "space_group": "R-3", "property": "band gap", "method": {"name": "HSE06, without phonons or spin–orbit coupling, but for the values that name the coupling", "program": "dft", "known_error": "In our tests on 44 magnetic insulators of 3d metals, HSE06 missed the measured gap, mostly an edge of absorption, by 0.7 eV on average, and was usually too wide."}, "notes": ["Whether the gap is direct is judged in the zone of the magnetic cell, which is twice as large as the crystal's primitive cell and folds its bands.", "Excitations within a partly filled d shell can absorb light far below this gap.", "That is with the moments along c, and is only an estimate, since a magnet's band edges may be other states in the two methods.", "The remaining notes are on the crystal's structure and ground state.", "r²SCAN+U can choose the wrong magnetic order, or give one to a crystal that really has none."], "caution": "The crystal's structure or ground state is in some doubt; see the notes after the results.", "structure": {"cell": {"a": 5.257, "c": 13.988}, "sites": [["Ni", "6c", 0, 0, 0.147], ["Sn", "6c", 0, 0, 0.3536], ["O", "18f", 0.0026, 0.3015, 0.251]], "relaxed_in": "r²SCAN+U (U = 2.4 eV on Ni)", "starting_structure": "a calculated one from the Materials Project"}, "values": {"band_gap_eV": 3.42, "gap_type": "indirect, but nearly direct", "least_direct_gap_eV": 3.44, "band_gap_with_spin_orbit_eV": 3.42, "sizes_of_the_largest_moments_within_atomic_spheres_μB": {"Ni": 1.73}}, "ground_state": {"method": "r²SCAN+U", "program": "dft", "energy_above_hull_meV_per_atom": 52, "band_gap_eV": 2.43, "band_gap_with_spin_orbit_eV": 2.43, "magnetic_order": "antiferromagnetic"}, "notes_on_the_results": {"notes": ["Spin–orbit coupling doesn't change the gap in r²SCAN+U on this structure, and so is taken not to change HSE06's.", "The remaining notes are on the crystal's structure and ground state.", "Another structure of this formula, one built by analogy with a form of PbNiO₃, in space group R3c, lies 30 meV per atom below the crystal."]}, "run_times": {"this_property": ["HSE06 single point with band energies (20 atoms, 32 k-points, bands at 1 k-point, spin-polarised): 31 s on 16 vCPUs (AMD EPYC)."]}}